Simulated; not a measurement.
{"fragment": "CHOH", "formula": "CH2O", "face": "RhAl(110)", "about": "Part of a network of reactions for the thermal atomic layer deposition of RhAl on itself. The slab was cut from the crystal at rev-vdW-DF2's lattice (a = 2.990 Å), and is 6.4 Å thick, with its lowest 50% of atoms held and Al and Rh outermost. In rev-vdW-DF2 it had the lowest surface energy of 8 endings of 5 low-index faces that aren't polar, each in its smallest cell, at chemical potentials midway between those of the film's equilibria with its two neighbouring solids. In rev-vdW-DF2's tests of this slab with Cl, CO and an adatom, a finer k-mesh than the energies' moved an energy of adsorption by up to 0.04 eV (2.3%), a wider cell (where the site was the same) by 0.009 eV (0.5%), and more held layers by 0.06 eV (3.7%), where the percentages are of those energies' mean size.", "method": "Plane-wave PAW DFT. rev-vdW-DF2 made the structures and vibrations, from starts that learned potentials proposed, and r²SCAN+rVV10, optB88-vdW and RPBE are single points on those structures. optB88-vdW is close kin to rev-vdW-DF2, so their agreement shows little, and RPBE has no dispersion, so it binds large fragments too weakly. A star marks what is adsorbed. Each fragment is alone in its cell on a clean face, where a film that grows is crowded and rough. Energies are electronic, with no zero-point energy unless they say so. The slab is Al32Rh32, with its lowest 32 atoms held, in a cell of 1.01 nm² by 22.5 Å, with a dipole correction. Its k-mesh is 2×2 shifted for structures and 3×3 for energies, which are extrapolated from a Gaussian smearing of 0.2 eV. Each energy had a search for lower electronic states. rev-vdW-DF2's also tested for a magnet, and the other methods have spin only where it found one. Free molecules and solids were relaxed in rev-vdW-DF2 too, in cells and meshes of their own, and each method has one cutoff for them and the slab. Atoms count as bonded within 1.22 times the sum of their covalent radii plus 0.1 Å, and hollows of different stacking aren't told apart. Wavenumbers are with the slab held still, so by the reduced mass the stretch of a bond to one of its atoms is too low, by up to about half where that atom is much the lighter.", "search": "The learned potential PET-MAD relaxed 40 starts, which were made by docking it at random sites. It then tried 16 changes to the lowest. Another learned potential relaxed 96 more starts. DFT relaxed 5 of the proposed structures.", "known_errors": ["Against 9 binding energies of H, O and small molecules on Ru, Rh and Ir, derived from measurements, the mean absolute error was 0.33 eV (29% of the mean size) in rev-vdW-DF2, 0.49 (43%) in r²SCAN+rVV10, 0.33 (29%) in optB88-vdW and 0.29 (25%) in RPBE. In rev-vdW-DF2, all of them were too strong. RPBE's error is mostly that of NH₃ and two alkanes, which it binds too weakly or not at all. In rev-vdW-DF2, 7 differences between them of over 0.2 eV (0.61 on average) were 25% off, and 100% had the right sign. So rev-vdW-DF2 missed our pass mark (0.2 eV and 25%, with differences under 50% off and 85% right in sign). Trends between faces are barely tested. No measured case had a halogen, a precursor or a large ligand, or was on Mo or a compound.", "A random 75 early fragments were searched again, about three times as hard and from another seed. In rev-vdW-DF2 that found a state over 0.1 eV lower (3% of a mean formation energy) in 6 of them, by at most 0.8 eV. The larger ones among them had had about 50 to 65 starts on PET-MAD, where later ones have 112."], "formation_energy_eV": {"reaction": "CH4(g) + H2O(g) → CHOH* + 2 H2(g)", "rev-vdW-DF2": 1.62, "r²SCAN+rVV10": 1.74, "optB88-vdW": 1.63, "RPBE": 2.19, "range": "0.57 eV, 32% of their mean size (0.12 eV without RPBE)", "signs": "agree"}, "in_rev-vdW-DF2": {"bonded": "C to 1 Rh", "bonds_to_the_slab_Å": {"C1–Rh(s)": [1.95]}, "own_bonds_Å": {"C1–H2": 1.1, "C1–O3": 1.32, "O3–H4": 1.0}, "bader_charge_e": 0.01, "bader_charges_e": {"C1": 0.49, "H2": 0.06, "O3": -1.08, "H4": 0.54}, "work_function_eV": {"clean": 5.05, "with_it": 4.84}, "d_band_centre_of_the_bonded_atoms_when_clean_eV": -1.61, "largest_move_of_a_slab_atom_Å": 0.2, "wavenumbers_cm-1": "75 95 156 297 551 667 967 1186 1246 1396 2962 3132", "poses_and_their_eV_above_it_on_the_structures_mesh": [["C to 1 Rh", 0.0], ["C to 1 Al and 2 Rh; O to 1 Al", 0.03], ["C to 1 Rh", 0.12], ["C to 1 Al and 2 Rh", 0.33], ["C to 1 Al and 1 Rh; O to 1 Al", 0.35]], "structure_Å": "C1 0.00 0.00 1.96; H2 0.51 0.72 2.62; O3 -0.62 -0.87 2.74; H4 -1.09 -1.53 2.15; Rh(s) 0.04 0.06 0.02"}, "run_times": ["a search for a fragment's poses with the learned potential PET-MAD (68 atoms): 146 s on 16 vCPUs (Intel Xeon).", "relaxations with a learned potential, and not DFT (68 atoms): 11 s on one shared H100.", "rev-vdW-DF2 relaxation of a slab, 6 runs (64 to 68 atoms): 21 to 99 s each on 16 vCPUs (AMD EPYC, Intel Xeon).", "rev-vdW-DF2 single point on a slab, with a search for lower electronic states, 4 runs (64 to 68 atoms): 12 to 286 s each on 16 vCPUs (AMD EPYC).", "r²SCAN+rVV10 single point on a slab, with a search for lower electronic states, 2 runs (64 to 68 atoms): 55 to 226 s each on 16 vCPUs (AMD EPYC, Intel Xeon).", "optB88-vdW single point on a slab, with a search for lower electronic states, 2 runs (64 to 68 atoms): 19 to 40 s each on 16 vCPUs (AMD EPYC).", "RPBE single point on a slab, with a search for lower electronic states, 2 runs (64 to 68 atoms): 16 to 21 s each on 16 vCPUs (AMD EPYC).", "rev-vdW-DF2 force constants of an adsorbate by finite differences in the DFT code (68 atoms): 222 s on 16 vCPUs (AMD EPYC)."]}